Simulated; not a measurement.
{"material": "amorphous Ge₁₄Sb₁₀As₆Te₇₀", "family": "selector and phase-change alloys", "design": {"base": "Te", "second": "Ge", "second_percent": 14, "third": "As", "third_percent": 6, "fourth": "Sb", "fourth_percent": 10}, "nominal_atomic_percent": {"As": 6.0, "Ge": 14.0, "Sb": 10.0, "Te": 70.0}, "method": "A learned potential (a NEP) cooled 6 melts of about 100 atoms (starting temperature 1200 K) at 0.7 K/ps, under 0.3 GPa, and another, PET-MAD, annealed them. r²SCAN+rVV10 then relaxed each glass's atoms and volume at 0 K. The melts were cooled under a load, which was chosen to bring six trial glasses near their measured densities. So fast a quench leaves more disorder than a real glass has, and the composition may really crystallise or unmix. The cells were relaxed in r²SCAN+rVV10 at one k-point, without spin, first by VASP and then more tightly by our DFT code, which moved a cell's atoms by up to 1.24 Å. The density, the neighbours, the spectrum and HSE06's levels are our DFT code's, of the cells as it left them. The moduli, the formation energy and any dielectric constant are VASP's, of the cells as VASP had left them. A cell counts as relaxed if no force is over 0.15 eV/Å. A learned potential proposes how the ions follow a strain or a field, and directions in which it slides are pinned. That can leave one cell's modulus a fifth too high. The moduli are Voigt's averages, an upper bound. Neighbours are counted within 0.4 Å of the sum of their covalent radii but not across four-membered rings, and their means are over the atoms. The mean bond length averages each kind of bond's median. The formation energy is from the elements' crystals and molecules, whose runs had their own cutoff and k-meshes, with no correction. The electrons' responses are plain r²SCAN's. The spectrum is our DFT code's, of independent electrons on a 2×2×2 mesh, with the empty bands raised by HSE06's shift. Tauc's line is fitted where α is 100,000 to 400,000 per cm. The index is at 1550 nm, from that spectrum alone. The index leaves out the defects' absorption, below the Tauc gap or under 0.25 eV in r²SCAN. From that cut up to the foot of the range of Tauc's fit, or to 0.2 eV above the cut if that is higher, ε₂ is capped by a curve of Tauc's form, (1 − cut/E)², which is scaled to meet the spectrum there, so that ε₂ falls to zero with no step. That shape is a choice. The index's standard error holds the cut and the cap still. A nearly gapless cell's index can be a fifth from the others'. The gap between a cell's HSE06 levels is left out where its gap at Γ in r²SCAN+rVV10 is under 0.25 eV, as such a cell may have a lower state with spin. In plain r²SCAN the mean gap of the cells whose HSE06 gaps are given is 0.43 eV at Γ, but 0.30 eV on the spectrum's mesh, so a gap at Γ can overstate a cell's band gap.", "check_against_measurements": {"summary": "Against measurements on chalcogenide films and glasses, this method's mean error, and its root-mean-square error in a change, were: density 3% low and 4% (32 cases, and 1 with no value); Young's modulus 14% low and 20% (32 cases); index 7% high and 11% (18 cases); dielectric constant κ 4% high and 24% (8 cases, and 2 with no value); Tauc gap 22% low and 29% (27 cases). Over amorphous materials of all sorts, they were 1% high and 2% for 50 bond lengths, and 1% high and 13% for 53 coordination numbers. Between like materials the Tauc gap did no better than predicting no change. There were too few cases to judge dielectric constant κ. No formation energy or thermal conductivity was compared. The check didn't have the cap on the spectrum, or our DFT code's relaxation, spectra and levels, so the errors with those are untested.", "properties": {"density": {"bar": "met", "least_change_taken_as_resolved": "10%"}, "Young's modulus": {"bar": "missed, with an error in a change of 20%, against a bar of 13% and 44% for predicting no change", "least_change_taken_as_resolved": "22%"}, "refractive index": {"bar": "missed, with an error in a change of 11%, against a bar of 3.5% and 22% for predicting no change", "least_change_taken_as_resolved": "13%"}, "mean bond length": {"bar": "missed, with an error in a change of 2.7% among films, against a bar of 2% and 22% for predicting no change", "least_change_taken_as_resolved": "4%"}, "mean coordination number": {"bar": "missed, with an error in a change of 13% (15% among films), against a bar of 10% and 69% for predicting no change", "least_change_taken_as_resolved": "17%"}}, "failed": {"Tauc gap, between like materials": "an error in a change of 29%, against a bar of 9% and 24% for predicting no change"}}, "density_g_per_cm3": {"mean": 5.567, "standard_error": 0.034, "cells": 6}, "youngs_modulus_gpa": null, "refractive_index": {"mean": 4.574, "standard_error": 0.075, "cells": 6}, "static_dielectric_constant": {"mean": 30.765, "standard_error": 1.04, "cells": 2}, "tauc_gap_ev": {"mean": 0.658, "standard_error": 0.026, "cells": 6}, "mean_coordination": {"mean": 2.51, "standard_error": 0.019, "cells": 6}, "mean_bond_length_angstrom": {"mean": 2.738, "standard_error": 0.005, "cells": 6}, "formation_energy_ev_per_atom": {"mean": 0.063, "standard_error": 0.004, "cells": 6}, "reuss_lower_bound_on_youngs_modulus_gpa": null, "neighbours": {"As": {"As": {"number": 0.222, "median_distance_angstrom": 2.515}, "Ge": {"number": 0.361, "median_distance_angstrom": 2.493}, "Sb": {"number": 0.056, "median_distance_angstrom": 2.697}, "Te": {"number": 2.361, "median_distance_angstrom": 2.653}}, "Ge": {"As": {"number": 0.155, "median_distance_angstrom": 2.493}, "Ge": {"number": 0.095, "median_distance_angstrom": 2.534}, "Te": {"number": 3.5, "median_distance_angstrom": 2.64}}, "Sb": {"As": {"number": 0.033, "median_distance_angstrom": 2.697}, "Te": {"number": 3.033, "median_distance_angstrom": 2.876}}, "Te": {"As": {"number": 0.202, "median_distance_angstrom": 2.653}, "Ge": {"number": 0.7, "median_distance_angstrom": 2.64}, "Sb": {"number": 0.433, "median_distance_angstrom": 2.876}, "Te": {"number": 0.8, "median_distance_angstrom": 2.833}}}, "spectrum": {"note": "Near and below the gap it includes the defect states that so fast a quench leaves. There one cell's transition can dominate, and so coarse a mesh can exaggerate it.", "photon_energy_ev": [0.2, 0.7, 1.2, 1.7, 2.2, 2.7, 3.2, 3.7], "epsilon_2": [0.0, 3.745, 8.683, 15.557, 18.179, 17.993, 15.576, 12.951]}, "each_cells_hse06_gap_between_levels_at_gamma_ev": [0.874, null, 0.736, 0.388, 0.346, 0.856], "hse06_shift_of_the_spectrum_ev": 0.292, "each_cells_refractive_index": [4.546, 4.649, 4.35, 4.878, 4.557, 4.452], "notes_on_the_results": {"why_null": "Values of youngs_modulus_gpa and reuss_lower_bound_on_youngs_modulus_gpa that aren't known to be sound are left out.", "remarks": ["Cell 2 gave no response to a field. As VASP had left it, its gap in r²SCAN is under 0.25 eV, which is too narrow for a finite field.", "Cell 4 gave no response to a field. As VASP had left it, its gap in r²SCAN is under 0.25 eV, which is too narrow for a finite field.", "HSE06's highest filled and lowest empty levels at Γ may be a defect's.", "HSE06's shift is how much further apart it puts the six levels on each side of the gap, on average, than r²SCAN does.", "Tauc's line is fitted to the cells' mean r²SCAN spectrum of independent electrons, raised by HSE06's shift, where α is 100,000 to 400,000 cm⁻¹.", "The cells that have a spectrum have a mean density of 5.567 g/cm³.", "These cells' mean spectrum absorbs at the index's wavelength (α is about 30,000 cm⁻¹, before any cap), so that figure is the real part.", "The index depends on the place and the shape of its cut. With a linear ramp from 0.2 eV below the cut to 0.2 eV above it, in place of the cap, it would be 4.559."]}, "run_times": ["melt and quench on a learned NEP in LAMMPS, and an anneal on PET-MAD-S 1.6, 6 runs (100 atoms): 843 to 1,000 s each on 4 vCPUs (AMD EPYC).", "r²SCAN+rVV10 relaxation in our DFT code, 6 runs (100 atoms): 93 to 1,416 s each on 8 vCPUs (AMD EPYC, Intel Xeon).", "r²SCAN optical spectrum and HSE06 levels in our DFT code, 6 runs (100 atoms): 130 to 238 s each on 16 vCPUs (AMD EPYC, Intel Xeon)."]}